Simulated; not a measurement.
{"formula": "Ba6Lu2W3O18", "space_group": "R-3m", "property": "lattice thermal conductivity", "of": {"temperature_K": 300}, "method": {"name": "the phonons' Boltzmann equation with three-phonon, four-phonon and isotope scattering, and wave-like tunnelling between branches, on forces from r²SCAN", "program": "The DFT code, phono3py 4.13 and FourPhonon 1.3, with our own scripts for the force constants", "known_error": "In our test of r²SCAN near 300 K on 44 crystals that are bonded in three dimensions, it lay typically 13% above single crystals' measured values and 50% above polycrystals', and one in ten was off by a factor of 2."}, "notes": ["The crystal is taken as perfectly ordered, and any mixing of its elements on one kind of site, as in a solid solution, would usually lower the conductivity, and greatly if their masses differ widely.", "The conductivity is a mean over directions, for the perfect lattice as it is at 0 K, whether or not that survives to this temperature.", "The force constants were fitted to the forces in 50 randomly displaced supercells, with Born charges found by perturbation theory with r²SCAN.", "The strongest bonds set the cubic forces' share, which says little of a loosely held atom.", "The carriers' medians are weighted by the heat that each mode carries, and that of the free path needn't be the product of the other two. These medians follow whichever modes still carry the heat, so more scattering can raise them.", "Branches are counted from the lowest at each wavevector.", "The phonons' mesh has 243 wavevectors, and a listed mode's share of the heat is that of all its equivalent wavevectors together. The modes nearest Γ also stand for the longer waves that the mesh misses, so their shares, and those of the lowest frequencies, depend on the mesh.", "Tunnelling between branches is in the conductivity, and is left out of the shares of the heat and of the medians.", "An element's sites are numbered in the order in which the structure lists them.", "Wavevectors q are in the reciprocal axes of the conventional cell.", "The values leave out spin–orbit coupling.", "The remaining notes are on the crystal's structure and ground state.", "In a wide-gap oxide of Ti, V, Nb, Ta, Mo or W, the gap in r²SCAN is typically 0 to 15% below the measured edge of absorption, by our tests.", "With spin–orbit coupling a gap in r²SCAN is usually too narrow, so it needn't be nearer the real one than the gap without."], "structure": {"cell": {"a": 5.856, "c": 42.671}, "sites": [["Ba", "6c", 0, 0, 0.0876], ["Ba", "6c", 0, 0, 0.1875], ["Ba", "6c", 0, 0, 0.3636], ["Lu", "6c", 0, 0, 0.2753], ["W", "3a", 0, 0, 0], ["W", "6c", 0, 0, 0.4486], ["O", "18h", 0.155, 0.845, 0.418], ["O", "18h", 0.1559, 0.8441, 0.9742], ["O", "18h", 0.1582, 0.8418, 0.5304]], "relaxed_in": "r²SCAN", "starting_structure": "a calculated one from the Materials Project"}, "values": {"conductivity_W_per_m_K": 2.5, "conductivity_by_axis_W_per_m_K": {"a": 2.9, "b": 2.9, "c": 1.9}, "isotopically_pure_conductivity_W_per_m_K": 2.5, "conductivity_in_100_nm_grains_W_per_m_K": 2.1, "conductivity_by_axis_within_one_100_nm_grain_W_per_m_K": {"a": 2.4, "b": 2.4, "c": 1.5}, "frequency_below_which_heat_is_carried_in_100_nm_grains_cm-1": {"50%": 73, "90%": 296}, "percent_of_heat_by_the_lowest_three_branches_in_100_nm_grains": 38, "lattice_thermal_diffusivity_mm2_per_s": 1.1, "isochoric_heat_capacity_MJ_per_m3_K": 2.31, "heat_carriers": {"median_free_path_nm": 14, "median_speed_km_per_s": 2.3, "median_lifetime_ps": 6.6, "percent_of_heat_capacity_that_carries_half_the_heat": 1.1}, "frequency_below_which_heat_is_carried_cm-1": {"50%": 54, "90%": 255}, "percent_of_heat_by_frequency_cm-1": {"0 to 50": 44, "50 to 100": 28, "100 to 150": 12, "150 to 200": 4, "200 to 250": 2, "250 to 300": 3, "300 to 350": 3, "over 350": 4}, "percent_of_heat_by_branch": {"1": 15, "2": 17, "3": 16, "4": 6, "5": 7, "6": 3, "7 to 87": 37}, "modes_that_carry_the_most_heat": [{"branch": 3, "at": "q = (1/9, 0, 0)", "equivalent_wavevectors": 6, "frequency_cm-1": 39, "speed_km_per_s": 5.2, "lifetime_ps": 18, "percent_of_heat": 9.2}, {"branch": 2, "at": "q = (1/9, 0, 0)", "equivalent_wavevectors": 6, "frequency_cm-1": 22, "speed_km_per_s": 2.9, "lifetime_ps": 27, "percent_of_heat": 4.5}, {"branch": 1, "at": "q = (1/9, 0, 0)", "equivalent_wavevectors": 6, "frequency_cm-1": 21, "speed_km_per_s": 3.0, "lifetime_ps": 24, "percent_of_heat": 4.1}, {"branch": 3, "at": "q = (0, 0, 1)", "equivalent_wavevectors": 2, "frequency_cm-1": 38, "speed_km_per_s": 4.5, "lifetime_ps": 20, "percent_of_heat": 3.5}, {"branch": 1, "at": "q = (1/9, 0, 1)", "equivalent_wavevectors": 6, "frequency_cm-1": 30, "speed_km_per_s": 2.5, "lifetime_ps": 21, "percent_of_heat": 2.6}, {"branch": 2, "at": "q = (0, 1/9, 1)", "equivalent_wavevectors": 6, "frequency_cm-1": 31, "speed_km_per_s": 2.6, "lifetime_ps": 20, "percent_of_heat": 2.6}, {"branch": 5, "at": "q = (0, 1/9, 1)", "equivalent_wavevectors": 6, "frequency_cm-1": 54, "speed_km_per_s": 3.9, "lifetime_ps": 7.2, "percent_of_heat": 2.1}, {"branch": 2, "at": "q = (1/9, 0, 1)", "equivalent_wavevectors": 6, "frequency_cm-1": 31, "speed_km_per_s": 2.8, "lifetime_ps": 13, "percent_of_heat": 2.0}], "heat_capacity_weighted_anharmonic_linewidth_percent_of_frequency": 2.2, "cubic_forces_at_classical_thermal_displacements_percent_of_harmonic": 16, "four_phonon_percent_of_heat_carrying_phonons_scattering": 11, "tunnelling_percent_of_conductivity": 18}, "ground_state": {"method": "r²SCAN", "program": "dft", "energy_above_hull_meV_per_atom": 0, "magnetic_order": "none"}, "notes_on_the_results": {"notes": ["The conductivity would be 11% higher without four-phonon scattering, and unchanged in the relaxation-time approximation.", "Our own correction for the longest sound waves, which phono3py's mesh samples poorly, gives 12% of the conductivity.", "The grains' walls are taken to scatter every phonon. The conductivity in grains includes 0.45 W/(m K) of tunnelling, which was calculated again with the walls' scattering added to the modes' widths. The values by axis within one grain include tunnelling.", "Tunnelling isn't calculated again for the mean values without four-phonon scattering and with one isotope of each element, but is held at 0.45 W/(m K).", "By the fitted force constants, the lowest optical mode at Γ is 58 cm⁻¹, moving the atoms mostly perpendicular to c, with 44% of its kinetic energy on Ba (30% on Ba1 and 10% on Ba3), 24% on W (24% on W2), 20% on Lu and 12% on O; and the lowest mode of the waves that double the cell, at q = (0, 0, 3/2), is 26 cm⁻¹, moving the atoms mostly perpendicular to c, with 36% of its kinetic energy on Ba (22% on Ba3 and 13% on Ba1), 26% on W (13% on W1 and 12% on W2), 22% on Lu and 16% on O. Under 40 cm⁻¹ the fit can be off by tens of cm⁻¹, and can hide a weak instability. A mode can be low because its atoms are heavy, so these shares needn't show which atom is held most loosely.", "A separate calculation of its harmonic spectrum, by frozen waves, found no imaginary mode at its own wavevectors."]}, "run_times": {"this_property": ["Drawing of randomly displaced supercells: 2 s on 4 vCPUs (AMD EPYC).", "r²SCAN single point, 54 runs: from 10 s (87 atoms, 3 k-points) to 51 s (145 atoms, 6 k-points) on 16 vCPUs, summing to 22 min.", "r²SCAN DFPT permittivity and Born charges with their ground state (29 atoms, 25 k-points, further k-points of its own for the field's response): 44 s on 16 vCPUs (AMD EPYC).", "phono3py and FourPhonon, phonon Boltzmann transport with three-phonon scattering and randomly sampled four-phonon processes, after a fit of force constants to given forces (29 atoms, 243 three-phonon q-points): 7.7 min on 16 vCPUs (AMD EPYC).", "Together these used 8.2 vCPU-hours."]}}